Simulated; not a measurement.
{"formula": "NaAsS2", "space_group": "P2_1/c", "property": "relaxed structure and ground state", "method": {"name": "revPBE", "program": "dft", "in_general": "The crystal is relaxed with density functional theory in a plane-wave PAW code, using revPBE, a GGA functional, with spin. DFT starts from a learned potential's guess (PET-MAD or PET-OMat) where that lies near the starting structure, and from the starting structure too where the guess goes far. A few collinear magnetic orders are tried wherever a moment survives, and the relaxation keeps the starting symmetry unless such an order lowers it. All this is at 0 K, for perfectly ordered crystals, without zero-point energy, spin–orbit coupling, a Hubbard U or long-range dispersion forces."}, "structure": {"cell": {"a": 6.207, "b": 12.093, "c": 5.767, "beta": 87.52}, "sites": [["Na", "4e", -0.0194, 0.1263, 0.2548], ["As", "4e", 0.4121, 0.1479, 0.715], ["S", "4e", 0.0594, 0.1274, 0.7509], ["S", "4e", 0.5212, 0.6657, 0.1901]], "relaxed_in": "revPBE", "starting_structure": "a measured one from the Crystallography Open Database", "before_relaxation": {"space_group": "P2_1/c", "cell": {"a": 5.859, "b": 11.291, "c": 5.569, "beta": 92.95}, "sites": [["Na", "4e", 0.0095, 0.1246, 0.2687], ["As", "4e", 0.4606, 0.1416, 0.7779], ["S", "4e", 0.0922, 0.1242, 0.7753], ["S", "4e", 0.4768, 0.6607, 0.1303]]}}, "values": {"volume_Å3_per_atom": 27.03, "density_g_per_cm3": 2.49, "formation_energy_eV_per_atom": -0.577, "band_gap_eV": 1.41, "least_direct_gap_eV": 1.41, "magnetic_order": "none"}, "measured": ["Measured at an unlisted temperature: a = 5.859 Å, b = 11.291 Å, c = 5.569 Å and β = 92.95° (Palazzi and Jaulmes, Acta Crystallographica B 33, 908, 1977; COD 2107325). The relaxed volume is 17.5% larger. In the measured cell, the relaxed fractional coordinates put the farthest atom 0.45 Å from its measured place."], "notes_on_the_results": {"notes": ["Relaxed NaAsS₂: space group P2_1/c, 16 atoms in the primitive cell, 27.03 Å³ per atom, 2.49 g/cm³", "Neighbours: Na has 6 S at 2.92 to 3.16 Å [NaS₆ octahedron, angles 72 to 103°]. As has 3 S (1 at 2.20 and 2 at 2.36 Å) [AsS₃ trigonal pyramid]. S1 has 1 As at 2.20 Å and 4 Na at 2.92 to 3.08 Å. S2 has 2 As at 2.36 Å (107° apart) and 2 Na at 3.15 and 3.16 Å.", "DFT ends in this structure both from the starting structure and from a learned potential's guess.", "Formation energy: −0.577 eV per atom, from bcc Na (space group Im-3m), grey As (space group R-3m) and orthorhombic S₈ (space group Fddd).", "Magnetism: no moments survive from a start with parallel spins.", "Band gap (revPBE): 1.41 eV, direct, at the zone-boundary point k = (0.5, 0, 0). Here k is in the reciprocal axes of the conventional cell."]}, "run_times": {"this_calculation": ["revPBE single point, 3 runs (16 atoms): from 15 s (108 k-points) to 19 s (24 k-points, spin-polarised) on 4 vCPUs (Intel Xeon), summing to 52 s.", "revPBE relaxation, 4 runs (16 atoms): from 12 s (16 k-points, 2 steps) to 36 s (24 k-points, 9 steps) on 4 vCPUs (Intel Xeon), summing to 87 s.", "revPBE single point with band energies (16 atoms, 24 k-points, bands at 53 k-points): 6 s on 16 vCPUs (AMD EPYC).", "revPBE single point with band energies (16 atoms, 24 k-points, bands at 5 k-points): 12 s on 4 vCPUs (Intel Xeon).", "Together these used 12 vCPU-minutes."]}}